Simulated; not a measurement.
{"formula": "Sr2ZnP2", "space_group": "Ibam", "property": "point defect", "of": {"defect": "Al on Zn's site"}, "method": {"name": "HSE06 supercell at one k-point, with the atoms held where r²SCAN+rVV10 left them after a search in PBEsol, and corrected for its size", "program": "VASP 6.6.1, with our DFT code for the band gap and the permittivities, and pydefect 0.10.1 for the correction"}, "notes": ["Charges from +1 to −1 were calculated, in a supercell of 50 atoms whose images lie 11.6 Å apart. There, at one mean-value k-point, away from Γ, VASP relaxed seven defect structures with PBEsol, and then, with r²SCAN+rVV10, the best at each charge that the defect held. A relaxation stops, often at its first step in the second functional, once it is predicted to gain under 4 meV more in the first or 8 meV in the second, and that gain is counted. One that runs out of steps may have up to 50 meV left. The size correction (after Kumagai and Oba) uses a static permittivity of 14 to 21 by axis.", "Only the nearest neighbours are listed, so longer bonds may be left out.", "A shallow level's depth isn't the hybrid's own, since the model takes its mass and permittivity from the study in r²SCAN."], "caution": "Some of these results are doubtful; see the notes after them.", "values": {"host_band_gap_eV": 1.4, "stable_charges": [1, 0], "transition_levels": [{"charges": "+1/0", "above_valence_band_eV": 1.37, "below_conduction_band_eV": 0.03, "kind": "shallow donor"}]}, "structure": {"cell": {"a": 6.443, "b": 12.456, "c": 6.173}, "sites": [["Sr", "8j", 0.1912, 0.3594, 0], ["Zn", "4a", 0, 0, 0.25], ["P", "8j", 0.2089, 0.1109, 0]], "relaxed_in": "r²SCAN+rVV10", "starting_structure": "a calculated one from the Open Quantum Materials Database"}, "ground_state": {"method": "r²SCAN+rVV10", "program": "our DFT code", "energy_above_hull_meV_per_atom": 0, "magnetic_order": "none"}, "notes_on_the_results": {"notes": ["VASP then ran HSE06 on two of the defect's structures and on the perfect cell, with the atoms held. Those are the states that were stable in r²SCAN or might become so, and the hybrid hasn't tested any other charge. The valence-band top is the perfect cell's highest level, moved by r²SCAN's step from its k-point to the true top, and the gap of 1.4 eV is HSE06's by our DFT code.", "As the Fermi level rises through the gap, the defect's charge goes from +1 to 0. (+1/0) is shallow: no deeper state of its electron was found, and a hydrogen-like model with a calculated band mass of 0.61 free-electron masses binds it by roughly 0.028 eV. No negative state was found to be stable in the gap.", "Counting from the valence-band top, the study from r²SCAN+rVV10's energies, in the same gap, has (+1/0) shallow, about 0.028 eV from the conduction-band bottom by a hydrogen-like model.", "At a charge of +1, it has 4 P at 2.41 Å, where Zn had 4 P at 2.47 Å.", "In HSE06 some of the charge is in a band at a charge of 0, so that state is left out.", "At a charge of −1 the extra electrons spread widely from each of the search's usual starting structures that settled in PBEsol, whose conduction band lies too low. So two distorted starting structures were relaxed again at a k-point where that band lies 0.49 eV higher. None gave a settled structure with those electrons localised in the gap. A DX centre isn't ruled out.", "These further numbers aren't settled. A state at a charge of 0 isn't counted, since some of the charge is in a band. If it is counted, then by HSE06's own states, at +1 and 0, (+1/0) lies 0.07 eV below the conduction-band bottom. The energy of so spread an electron depends on the cell. At its one k-point, the perfect crystal's lowest empty level lies 0.19 eV above the conduction-band bottom, and the electron gains up to 0.11 eV by exchange with itself.", "The remaining notes are on the crystal's structure and ground state.", "At its size, the gap in r²SCAN+rVV10 is typically 20 to 40% too narrow, by our tests, and can be under half the real one."], "on_the_method": {"known_error": "Twenty donors' levels were 0.13 eV from measured ones on average, but the eight deeper than 0.1 eV were 0.3 off and the worst 1.2."}}, "run_times": {"this_property": ["Our DFT code, r²SCAN single point, 2 runs (10 atoms): 10 s (36 k-points) and 14 s (147 k-points) on 4 vCPUs (AMD EPYC).", "Our DFT code, r²SCAN single point with band energies, 2 runs (10 atoms, 36 k-points): 8 s (bands at 8 k-points) and 21 s (bands at 63 k-points) on 4 vCPUs (AMD EPYC).", "Our DFT code, HSE06 single point with band energies (10 atoms, 75 k-points, bands at 1 k-point): 2.1 min on 16 vCPUs (Intel Xeon).", "Our DFT code, r²SCAN single point with band energies (10 atoms, 75 k-points, bands at 4 k-points): 10 s on 4 vCPUs (Intel Xeon).", "Our DFT code, r²SCAN DFPT Γ-point phonons, permittivity and Born charges with their ground state (10 atoms, 96 k-points, further k-points of its own for the field's response): 40 s on 16 vCPUs (Intel Xeon).", "pydefect, finite-size charge corrections, 7 runs: 1 to 2 s each on 4 vCPUs (AMD EPYC), summing to 8 s.", "Its runs, timed or not, include those on the perfect crystal, and the semilocal search for the defect's structures."]}}